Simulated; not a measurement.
{"formula": "Rh2InP", "space_group": "Pmmn", "property": "electric field gradients and quadrupole couplings", "method": {"name": "r²SCAN", "program": "dft", "known_error": "In our tests on 74 crystals, 83 quadrupole couplings of various elements lay typically 10% from the measured ones, and within 25% four times in five, though small ones can be far off."}, "notes": ["The gradients are for atoms at rest. Vzz is the tensor's principal value of largest size. A coupling is the size of eQVzz/h, for the isotope's tabulated quadrupole moment Q (Stone, IAEA, INDC(NDS)-0833, 2021).", "Spin–orbit coupling is left out, which can move the gradients at and beside In. In our tests it moved some heavy elements' by next to nothing, and Bi's in Bi₂Se₃ by over half."], "caution": "Some of these results are doubtful; see the notes after them.", "structure": {"origin_choice": 2, "cell": {"a": 3.547, "b": 5.626, "c": 6.552}, "sites": [["Rh", "4e", 0.25, 0.0051, 0.182], ["In", "2a", 0.25, 0.25, 0.5608], ["P", "2b", 0.25, 0.75, 0.8999]], "relaxed_in": "r²SCAN", "starting_structure": "a guess, made by putting other elements into another crystal's structure, and relaxing or resizing it with learned potentials"}, "values": {"sites": {"Rh": {"Vzz_1e21_V_per_m2": 6.47, "asymmetry": 0.52}, "In": {"Vzz_1e21_V_per_m2": -9.16, "asymmetry": 0.56, "Vzz_axis": "along c", "isotope": "115In", "quadrupole_coupling_size_MHz": 171, "highest_NQR_line_MHz": 27.8}, "P": {"Vzz_1e21_V_per_m2": 2.52, "asymmetry": 0.17}}}, "ground_state": {"method": "r²SCAN", "program": "dft", "energy_above_hull_meV_per_atom": 0, "magnetic_order": "none"}, "notes_on_the_results": {"notes": ["By Löwdin's projections, In's p orbital along the axis of Vzz holds 0.76 electrons, and the two across it 0.63 each on average. These counts move charge from anions to cations, so they compare only between sites with like neighbours, and to about 0.03 electron. In our tests an imbalance of under 0.2 electron followed the gradient poorly.", "At Rh and P, a coarser mesh of k-points may change the gradient by up to a quarter, or by 0.04 × 10²¹ V/m² where it is small."]}, "run_times": {"this_property": ["r²SCAN single point with electric field gradients, 2 runs (8 atoms): 11 s (1,456 k-points) and 20 s (3,060 k-points) on 16 vCPUs (AMD EPYC).", "r²SCAN single point (8 atoms, 660 k-points): 24 s on 4 vCPUs (AMD EPYC).", "Together these used 9.9 vCPU-minutes."]}}